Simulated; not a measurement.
{"formula": "Np2VCl8", "space_group": "C2/m", "property": "Mössbauer parameters", "of": {"nucleus": "237Np"}, "method": {"name": "r²SCAN+rVV10", "program": "dft", "known_error": "In our tests its isomer shifts missed 6 measured ones by 6 mm/s on average, of a range of 92."}, "notes": ["The parameters are for atoms at rest. They are calculated with harder PAW data than usual. Velocities are for the γ ray of 59.54 keV. They are calculated without the U, on the structure and in the magnetic order that r²SCAN+U+rVV10 gave. The coupling is eQVzz, for the ground level's tabulated quadrupole moment Q of +3886 mb (Stone, IAEA, INDC(NDS)-0833, 2021).", "The isomer shift is against NpAl₂, from the density at the nucleus by a straight line that is fitted to the measured shifts of 6 sites. So few sites, of which only one is in a metal, make the known error itself unsure. The one of Np(VI) was missed by 16 mm/s when it was left out of the fit. We haven't compared this nucleus's calculated couplings with measured ones.", "Spin–orbit coupling is left out, which can move the gradients at and beside Np. In our tests it moved some heavy elements' by next to nothing, and Bi's in Bi₂Se₃ by over half.", "The gradients are those of the magnetic state, whose order, uneven filling of the orbitals or slight distortion can give a site a gradient or an asymmetry that the structure's symmetry forbids.", "The remaining notes are on the crystal's structure and ground state.", "A partly filled 5f shell has several states in r²SCAN, and a calculation can end in one that is up to 0.1 eV per atom above the lowest, with another gap and another ranking of the magnetic orders.", "The ground state's moments on neptunium are the spins alone, without the orbital moments that spin–orbit coupling brings. The real moments on neptunium, and their order, may be quite different, or they may vanish.", "r²SCAN puts the filled 5f levels of neptunium too high and the empty ones too low, so the real gap may be much wider than r²SCAN's, as it was by 1.5 to 2 eV in our tests of three dioxides.", "With spin–orbit coupling a gap in r²SCAN+U+rVV10 is usually too narrow, so it needn't be nearer the real one than the gap without.", "r²SCAN+U+rVV10 can choose the wrong magnetic order, or give one to a crystal that really has none."], "caution": "The crystal's structure or ground state is in some doubt; see the notes after the results.", "structure": {"cell": {"a": 19.683, "b": 3.904, "c": 7.252, "beta": 94.84}, "sites": [["Np", "4i", 0.3453, 0, 0.6777], ["V", "2a", 0, 0, 0], ["Cl", "4i", 0.1027, 0, 0.5297], ["Cl", "4i", 0.1267, 0, 0.0274], ["Cl", "4i", 0.2608, 0, 0.3111], ["Cl", "4i", 0.4916, 0, 0.777]], "relaxed_in": "r²SCAN+U+rVV10 (U = 1 eV on V)", "starting_structure": "a calculated one from the Alexandria database"}, "values": {"sites": {"Np": {"isomer_shift_mm_per_s": 30, "quadrupole_coupling_mm_per_s": null}}}, "ground_state": {"method": "r²SCAN+U+rVV10", "program": "dft", "energy_above_hull_meV_per_atom": 51, "magnetic_order": "ferrimagnetic", "kind_of_order_is_decided_in_this_method": false}, "notes_on_the_results": {"notes": ["At Np the calculation gives a quadrupole coupling eQVzz of −34.84 mm/s, from Vzz = −17.8 along b and η = 0.45, with Vzz in 10²¹ V/m².", "No quadrupole coupling is given as a value, since the f shell may be partly filled, and this calculation can't be relied on for which of its orbitals are filled.", "No hyperfine field is given, since at Np it usually comes mostly from the 5f electrons' orbital moment, which needs spin–orbit coupling.", "The remaining notes are on the crystal's structure and ground state.", "The magnetic order is undecided, since the lowest states are too close to rank with confidence."]}, "run_times": {"this_property": ["r²SCAN+rVV10 single point (11 atoms, 36 k-points, spin-polarised): 2.3 min on 4 vCPUs (Intel Xeon).", "r²SCAN+rVV10 single point (11 atoms, 144 k-points, spin-polarised): 79 s on 16 vCPUs (Intel Xeon).", "r²SCAN+rVV10 single point with electric field gradients (11 atoms, 144 k-points, spin-polarised, 800 eV cutoff): 88 s on 16 vCPUs (AMD EPYC).", "Together these used 54 vCPU-minutes."]}}